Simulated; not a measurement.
{"formula": "MgIr2Zn3Si2", "space_group": "P3m1", "property": "plasma frequency and Fermi velocity", "method": {"name": "r²SCAN", "program": "The DFT code and BoltzTraP2 26.3.1", "known_error": "In our tests on 28 metals, its plasma frequencies missed the measured ones by 13% in the median and were mostly too high, most of all in the magnets Fe and FeSn, at 1.7 and 2.6 times the measured."}, "notes": ["BoltzTraP2 interpolated the bands from 516 irreducible k-points. The sums over the Fermi surface are at 300 K, without spin–orbit coupling. The plasma frequency is Drude's, unscreened. All electrons are taken to have one mean free path λ, which isn't calculated. Correlations that make electrons heavier are left out."], "values": {"plasma_frequency_eV": 5.53, "rms_fermi_velocity_1e5_m_per_s": 10.4, "resistivity_times_mean_free_path_1e-16_ohm_m2": 17.5, "lowest_plasma_frequency_eV": 1.58, "highest_plasma_frequency_eV": 6.67, "resistivity_times_mean_free_path_along_best_axis_1e-16_ohm_m2": 12.0, "resistivity_times_mean_free_path_along_worst_axis_1e-16_ohm_m2": 179}, "structure": {"cell": {"a": 4.075, "c": 8.384}, "sites": [["Mg", "1a", 0, 0, 0], ["Ir", "1a", 0, 0, 0.3288], ["Ir", "1b", "1/3", "2/3", 0.8216], ["Zn", "1a", 0, 0, 0.6454], ["Zn", "1b", "1/3", "2/3", 0.1592], ["Zn", "1b", "1/3", "2/3", 0.5028], ["Si", "1c", "2/3", "1/3", 0.3219], ["Si", "1c", "2/3", "1/3", 0.8159]], "relaxed_in": "r²SCAN", "starting_structure": "a calculated one from the Open Quantum Materials Database"}, "ground_state": {"method": "r²SCAN", "program": "dft", "energy_above_hull_meV_per_atom": 0, "magnetic_order": "none"}, "notes_on_the_results": {"notes": ["The plasma frequency is 6.67 eV in the ab plane and 1.58 along c, with a root mean square of 5.53. On their own k-mesh, these sums have 0.16 states per eV and atom at the Fermi level.", "The resistivity times λ is 12.0 × 10⁻¹⁶ Ω m² in the ab plane and 179 along c, with a harmonic mean of 17.5."]}, "run_times": {"this_property": ["r²SCAN single point with band energies (8 atoms, 450 k-points, bands at 98 k-points): 22 s on 4 vCPUs (AMD EPYC).", "r²SCAN single point with band energies, 4 runs (8 atoms, 450 k-points): from 11 s (bands at 202 k-points) to 19 s (bands at 320 k-points) on 16 vCPUs (AMD EPYC), summing to 65 s.", "BoltzTraP2, band interpolation and Boltzmann transport, 3 runs (8 atoms, 4 bands): from 9 s (98 irreducible k-points) to 12 s (516 irreducible k-points) on 4 vCPUs (AMD EPYC), summing to 32 s.", "Together these used 21 vCPU-minutes."]}}